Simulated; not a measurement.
{"material": "amorphous Si₉₅Zr₅ oxynitride with 59% N", "nominal_atomic_percent": {"N": 35.81, "O": 24.89, "Si": 37.34, "Zr": 1.97}, "how_its_cells_were_made": "The learned potential PET-MAD-S 1.6 cooled 6 melts of about 100 atoms (starting temperature 3600 to 4300 K) at 79 to 94 K/ps, with its pressure corrected to DFT's, to 45% of their starting temperature, and then to 300 K in a few ps. VASP, in r²SCAN+rVV10 without spin, then relaxed each glass's atoms and volume at 0 K. Springs kept the hot anions from pairing. So fast a quench leaves more disorder than a real glass has, and the composition may really crystallise or unmix.", "cell": "Number 5 of 6. One cell's values scatter about the glass's.", "atoms_in_the_cell": {"N": 36, "O": 26, "Si": 38, "Zr": 2}, "structure": {"method": "A learned potential's quench, last relaxed in r²SCAN+rVV10 by our DFT code.", "cubic_cell_side_angstrom": 10.804, "positions_angstrom": {"N": [[0.74, 0.44, 0.8], [9.88, 5.22, 7.3], [3.45, 1.33, 4.63], [7.77, 5.85, 8.92], [9.75, 1.6, 2.98], [3.42, 4.17, 10.16], [3.21, 6.1, 4.8], [7.56, 0.59, 4.61], [2.99, 2.18, 1.59], [4.91, 8.27, 0.9], [1.42, 3.39, 3.56], [9.76, 3.89, 4.82], [8.25, 0.59, 10.02], [7.78, 3.24, 10.04], [5.73, 2.43, 5.97], [5.34, 6.17, 10.0], [7.56, 1.88, 7.53], [5.76, 10.46, 6.04], [3.01, 10.13, 2.04], [5.54, 3.55, 0.89], [7.9, 5.94, 3.93], [7.41, 3.27, 3.62], [2.75, 6.74, 10.24], [7.3, 8.3, 10.08], [5.56, 3.66, 8.63], [2.43, 9.21, 4.75], [3.27, 8.64, 8.12], [7.36, 10.0, 1.02], [3.9, 5.83, 7.58], [1.02, 4.73, 9.02], [6.92, 1.6, 2.0], [4.59, 3.42, 3.42], [1.3, 5.36, 6.38], [0.23, 9.47, 2.79], [1.33, 5.09, 1.08], [7.4, 4.55, 6.37]], "O": [[4.43, 8.13, 5.87], [1.36, 0.74, 3.33], [10.01, 2.47, 9.04], [9.84, 9.3, 10.39], [1.55, 8.91, 10.43], [3.9, 5.51, 1.55], [1.8, 2.29, 9.18], [3.91, 7.8, 3.15], [5.82, 1.35, 10.35], [7.65, 5.33, 1.0], [5.93, 7.63, 7.84], [0.84, 7.36, 8.42], [7.23, 8.58, 4.58], [3.09, 0.72, 7.56], [9.9, 4.16, 2.22], [0.49, 2.92, 6.92], [3.46, 3.7, 5.97], [3.1, 0.39, 10.24], [0.83, 10.75, 8.88], [5.48, 9.88, 3.23], [9.76, 6.71, 1.95], [8.22, 7.09, 6.46], [7.27, 7.62, 2.04], [9.71, 7.8, 4.38], [9.78, 5.17, 10.57], [1.16, 6.92, 3.18]], "Si": [[8.29, 9.72, 10.35], [4.49, 4.96, 8.99], [10.77, 4.26, 6.15], [4.37, 2.74, 5.01], [10.51, 3.2, 3.41], [8.06, 6.26, 2.25], [6.61, 8.5, 0.85], [0.56, 5.88, 7.85], [6.51, 3.29, 7.2], [10.65, 7.81, 3.09], [2.01, 5.17, 10.33], [6.59, 7.05, 9.19], [8.01, 1.65, 3.33], [10.51, 5.23, 1.19], [8.05, 4.38, 4.72], [1.87, 9.89, 3.33], [6.08, 2.96, 10.16], [3.86, 3.63, 0.91], [2.99, 5.21, 6.22], [8.29, 5.69, 7.3], [0.46, 10.08, 10.33], [3.36, 7.75, 4.67], [6.49, 10.0, 4.54], [8.48, 1.97, 9.03], [8.22, 7.37, 4.88], [6.75, 1.07, 6.14], [2.17, 8.0, 9.22], [4.36, 9.12, 2.31], [8.22, 4.87, 10.29], [2.58, 2.09, 3.34], [7.02, 0.77, 0.52], [0.6, 3.12, 8.54], [4.21, 6.74, 0.34], [4.34, 7.56, 7.45], [10.79, 0.37, 2.36], [2.53, 0.63, 0.92], [6.03, 3.05, 2.51], [2.25, 0.78, 8.9]], "Zr": [[2.43, 5.31, 3.04], [3.69, 10.4, 6.1]]}}, "density": {"method": "The volume that VASP's r²SCAN+rVV10 gave after the learned potential's quench.", "known_error": "It was 4% from the measured density (root mean square) in 45 oxide glasses and dense films.", "g_per_cm3": 2.86}, "thermal_conductivity": {"method": "Calculated by the harmonic theory of Allen and Feldman, in r²SCAN+rVV10 without spin, by our plane-wave PAW DFT code. That relaxed the cell's atoms again at its volume, to 0.003 eV/Å, and found its force constants by perturbation theory, at 500 eV and Γ. They were interpolated to 4×4×4 wavevectors, with the long-ranged forces of the Born charges. A mode's diffusivity sums its couplings to the others by the heat flux, and we gave that sum's delta function a Gaussian's standard deviation of 1.7 meV, which is four spacings of the lower half of the modes. The modes have Bose–Einstein statistics, and the structure is frozen at every temperature. Anharmonicity, the long free paths of sound waves, any electrons' heat and a film's interfaces are left out.", "known_error": "It usually reads low, and it failed its check on films. For about 55 bulk oxide glasses at room temperature, it gave a median 0.8 of the measured value, and 0.65 to 1.1 for eight in ten. About a quarter of those were measured as diffusivities, which we multiplied by our own heat capacities. For 19 oxide and nitride films the median was 0.8 too, but that range was 0.5 to 1.6, and it predicted the changes between one laboratory's films no better than assuming none. In–Zn and In–Ga–Zn oxides read 0.45 to 0.75, and no oxide of Hf or Zr could be checked. Other temperatures are nearly unchecked, and the cold values can be much lower still, as Si₃N₄'s was at 100 K.", "at_300_k_w_per_m_k": 1.09, "along_x_y_and_z_at_300_k_w_per_m_k": [1.06, 1.11, 1.1], "by_temperature_w_per_m_k": {"100 K": 0.433, "150 K": 0.673, "200 K": 0.854, "250 K": 0.99, "300 K": 1.09, "400 K": 1.24, "500 K": 1.32, "600 K": 1.38}}, "dielectric_response": {"method": "Perturbation theory in r²SCAN+rVV10 by our DFT code, on a shifted 2×2×2 mesh, with the ions' part from the harmonic modes at Γ. One soft mode can dominate that part in a cell.", "known_error": "These weren't themselves checked against measurements. In 356 oxide cells both constants were a median 2% above those of a method in VASP, whose static constant erred by about 25% against measured oxides. That one was 1.6 to 1.8 times too high for five of nine films with much La or Zr, and only 0.4 to 0.6 of the four highest measured constants, those of Nb₂O₅, SrTa₂O₆, LaLuO₃ and a bismuth borate.", "electronic_dielectric_constant": 3.36, "static_dielectric_constant": 8.2, "mean_born_charges_e": {"N": -2.31, "O": -1.92, "Si": 3.26, "Zr": 4.64}}, "run_times": ["r²SCAN+rVV10 relaxation, perturbation theory with a field and Allen–Feldman sums in our DFT code (102 atoms): 449 s on 16 vCPUs (AMD EPYC)."]}